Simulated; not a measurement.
{"formula": "CrNi3Sb4", "space_group": "P-3m1", "property": "electric field gradients and quadrupole couplings", "method": {"name": "r²SCAN", "program": "our DFT code", "known_error": "In our tests on 74 crystals, none a known magnet or with a U, 83 quadrupole couplings lay typically 10% from the measured ones, but small ones can be far off, and in four salts with nearly degenerate d orbitals Fe's Mössbauer splittings were mostly 1.6 to 3 times too large."}, "notes": ["The gradients are for atoms at rest. Vzz is the tensor's principal value of largest size. A coupling is the size of eQVzz/h, for the isotope's tabulated quadrupole moment Q (Stone, IAEA, INDC(NDS)-0833, 2021). A site's number counts its element's sites in the structure's order.", "Spin–orbit coupling is left out, which can move the gradients at and beside Sb. In our tests it moved some heavy elements' by next to nothing, and Bi's in Bi₂Se₃ by over half.", "The gradients are those of the magnetic state, whose order, uneven filling of the orbitals or slight distortion can give a site a gradient or an asymmetry that the structure's symmetry forbids. Where it makes a site's atoms differ, the largest is given. An NQR line leaves out the hyperfine field of that order, which would split it.", "The remaining notes are on the crystal's structure and ground state.", "r²SCAN puts the magnetic metals Cr, Fe and Co too low in energy beside many of their compounds, so one that has been made can seem unstable, most of all where that element is among its competing phases.", "r²SCAN can give a metal moments that are too large, or that the real one lacks, and can choose the wrong order."], "caution": "Some of these results are doubtful; see the notes after them.", "values": {"sites": {"Cr": {"Vzz_1e21_V_per_m2": -2.92, "asymmetry": 0.0, "isotope": "53Cr", "quadrupole_coupling_size_MHz": 10.6, "highest_NQR_line_MHz": 5.29}, "Ni1": {"Vzz_1e21_V_per_m2": -3.32, "asymmetry": 0.0, "isotope": "61Ni", "quadrupole_coupling_size_MHz": 13.0, "highest_NQR_line_MHz": 6.51}, "Ni2": {"Vzz_1e21_V_per_m2": -2.02, "asymmetry": 0.0, "isotope": "61Ni", "quadrupole_coupling_size_MHz": 7.93, "highest_NQR_line_MHz": 3.97}, "Sb1": {"Vzz_1e21_V_per_m2": 6.35, "asymmetry": 0.0, "Vzz_axis": "along c", "isotope": "121Sb", "quadrupole_coupling_size_MHz": 83.4, "highest_NQR_line_MHz": 25.0}, "Sb2": {"Vzz_1e21_V_per_m2": 10.3, "asymmetry": 0.0, "Vzz_axis": "along c", "isotope": "121Sb", "quadrupole_coupling_size_MHz": 135, "highest_NQR_line_MHz": 40.5}}}, "structure": {"cell": {"a": 3.979, "c": 10.576}, "sites": [["Cr", "1a", 0, 0, 0], ["Ni", "1b", 0, 0, 0.5], ["Ni", "2c", 0, 0, 0.2572], ["Sb", "2d", "1/3", "2/3", 0.1457], ["Sb", "2d", "1/3", "2/3", 0.6199]], "relaxed_in": "r²SCAN", "starting_structure": "a calculated one from the Materials Project"}, "ground_state": {"method": "r²SCAN", "program": "our DFT code", "energy_above_hull_meV_per_atom": 21, "magnetic_order": "ferromagnetic", "kind_of_order_is_decided_in_this_method": false}, "notes_on_the_results": {"notes": ["By Löwdin's projections, Sb1's p orbital along the axis of Vzz holds 1.18 electrons, and the two across it 1.22 each on average; Sb2's p orbital along the axis of Vzz holds 1.09 electrons, and the two across it 1.19 each on average. These counts move charge from anions to cations, so they compare only between sites with like neighbours, and to about 0.03 electron. In our tests an imbalance of under 0.2 electron followed the gradient poorly.", "The gradient at Ni1 and Ni2 is less sure than the known error says. In our repeats of gradients over 0.3 × 10²¹ V/m² that passed our other checks, our DFT code's and VASP's sizes differed by over a quarter at 17 of 48 sites of Ni and 12 of 44 of Ir, against 4% of all others.", "At Cr, Ni1 and Ni2, a coarser mesh of k-points may change the gradient by up to a quarter, or by 0.04 × 10²¹ V/m² where it is small.", "The remaining notes are on the crystal's structure and ground state.", "The magnetic order is undecided, since the lowest states are too close to rank with confidence."]}, "run_times": {"this_property": ["Our DFT code, r²SCAN single point with electric field gradients, 2 runs (8 atoms, spin-polarised): 51 s (1,458 k-points) and 77 s (3,087 k-points) on 16 vCPUs (AMD EPYC).", "Our DFT code, r²SCAN single point (8 atoms, 882 k-points, spin-polarised): 34 s on 16 vCPUs (AMD EPYC).", "Together these used 43 vCPU-minutes."]}}